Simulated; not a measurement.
{"material": "amorphous Ba₄₀Al₃₅Hf₂₅ oxide", "family": "amorphous high-κ oxides", "design": {"base": "Hf", "second": "Ba", "second_percent": 40, "third": "Al", "third_percent": 35, "fourth": null, "fourth_percent": 0, "nitrogen": 0}, "nominal_atomic_percent": {"Al": 14.43, "Ba": 16.49, "Hf": 10.31, "O": 58.76}, "method": "One cell of this glass, which learned potentials quenched from the melt and DFT then relaxed. One cell's values scatter about the glass's. Springs kept the hot anions from pairing. So fast a quench leaves more disorder than a real glass has, and the composition may really crystallise or unmix. VASP then calculated the cells in r²SCAN+rVV10 at one k-point, without spin. A cell counts as relaxed if no force is over 0.15 eV/Å. A learned potential proposes how the ions follow a strain or a field, and directions in which it slides are pinned. That can leave one cell's modulus a fifth too high. The moduli are Voigt's averages, an upper bound. Neighbours are counted within 1.32 times the cation's usual distance to its three nearest anions, and their means are over the cations. The mean bond length averages each kind of bond's median. The formation energy is from the elements' crystals and molecules, whose runs had their own cutoff and k-meshes, with no correction. The electrons' responses are plain r²SCAN's. The spectrum is of independent electrons on a finer mesh, with the empty bands raised by HSE06's shift. Tauc's line is fitted where α is 30,000 to 200,000 per cm, and no gap is given where it ends well below the cells' lowest transitions. The index is at 633 nm, from ε∞ in a finite field, with that spectrum's dispersion.", "check_against_measurements": {"summary": "Against measurements on dense films and bulk glasses of oxides and oxynitrides, this method's mean error, and its root-mean-square error in a change, were: density 1% low and 5% (45 cases); Young's modulus 18% low and 21% (29 cases); index 1% high and 3% (34 cases); dielectric constant κ 3% low and 37% (76 cases); Tauc gap 13% low and 23% (31 cases, and 1 with no value). Over amorphous materials of all sorts, they were 1% high and 2% for 50 bond lengths, and 1% high and 13% for 53 coordination numbers. No formation energy or thermal conductivity was compared.", "properties": {"density": {"bar": "met", "least_change_taken_as_resolved": "12%"}, "Young's modulus": {"bar": "missed, with an error in a change of 21% (23% among films), against a bar of 11% and 64% for predicting no change", "least_change_taken_as_resolved": "26%"}, "refractive index": {"bar": "missed, with an error in a change of 4.1% among films, against a bar of 3.5% and 19% for predicting no change", "least_change_taken_as_resolved": "7%"}, "dielectric constant κ": {"bar": "missed, with an error in a change of 37% (45% among films), against a bar of 15% and 90% for predicting no change", "least_change_taken_as_resolved": "57%"}, "Tauc gap": {"bar": "missed, with an error in a change of 23%, against a bar of 9% and 39% for predicting no change", "least_change_taken_as_resolved": "26%"}, "mean bond length": {"bar": "missed, with an error in a change of 2.7% among films, against a bar of 2% and 22% for predicting no change", "least_change_taken_as_resolved": "4%"}, "mean coordination number": {"bar": "missed, with an error in a change of 13% (15% among films), against a bar of 10% and 69% for predicting no change", "least_change_taken_as_resolved": "17%"}}}, "atoms_in_the_cell": {"Al": 14, "Ba": 16, "Hf": 10, "O": 57}, "density_g_per_cm3": 5.6, "youngs_modulus_gpa": 63.634, "mean_coordination": 5.425, "mean_bond_length_angstrom": 2.336, "formation_energy_ev_per_atom": -3.36, "bulk_modulus_gpa": 51.997, "shear_modulus_gpa": 24.55, "failures": [], "structure_from_the_learned_potential": {"cubic_cell_side_angstrom": 11.597, "positions_angstrom": {"Al": [[2.847, 1.81, 9.754], [2.509, 6.626, 3.405], [0.703, 8.309, 1.685], [10.11, 9.743, 2.965], [8.738, 3.308, 10.693], [1.068, 4.258, 4.649], [7.956, 7.278, 3.528], [2.052, 4.158, 7.655], [7.89, 11.032, 1.481], [5.004, 8.17, 4.702], [1.306, 4.122, 10.618], [7.096, 11.518, 7.552], [1.485, 11.201, 7.796], [10.914, 8.587, 10.41]], "Ba": [[2.134, 10.223, 4.554], [7.347, 6.948, 7.541], [7.773, 3.038, 7.46], [10.642, 5.506, 1.865], [5.306, 9.263, 1.301], [10.02, 9.555, 7.04], [5.187, 4.518, 10.14], [4.52, 9.369, 8.025], [3.697, 2.993, 3.195], [7.633, 3.029, 2.449], [8.274, 7.205, 0.167], [10.458, 0.485, 10.051], [1.557, 7.441, 8.255], [11.191, 1.801, 6.102], [11.261, 1.594, 1.978], [2.634, 10.424, 11.183]], "Hf": [[5.573, 5.729, 2.308], [6.192, 1.02, 10.619], [3.766, 1.528, 6.669], [8.457, 0.279, 4.401], [5.338, 11.452, 3.927], [10.456, 5.084, 9.371], [10.271, 6.052, 5.768], [7.424, 9.766, 9.891], [4.567, 5.216, 6.076], [3.322, 6.86, 0.128]], "O": [[10.717, 7.096, 9.426], [2.349, 8.375, 1.048], [8.324, 0.476, 6.418], [0.893, 6.95, 2.78], [7.027, 0.807, 0.784], [2.464, 5.303, 4.544], [11.394, 4.72, 11.216], [5.152, 7.24, 6.179], [9.594, 5.141, 7.408], [1.547, 2.379, 10.791], [9.179, 8.258, 2.737], [11.029, 4.914, 4.369], [7.112, 2.807, 10.168], [6.002, 4.794, 7.396], [9.853, 10.389, 4.603], [1.914, 0.757, 6.492], [2.694, 5.133, 10.981], [8.703, 5.078, 10.445], [0.244, 9.741, 2.593], [11.358, 11.536, 7.847], [3.514, 5.999, 2.103], [6.683, 1.36, 4.232], [9.441, 9.501, 9.931], [2.082, 9.699, 7.15], [4.394, 1.855, 10.582], [5.571, 4.024, 1.414], [9.391, 2.712, 0.594], [0.597, 9.682, 10.001], [2.582, 0.223, 9.047], [3.391, 8.002, 4.035], [5.324, 6.745, 0.448], [7.741, 5.862, 2.425], [11.06, 7.962, 0.469], [5.328, 5.026, 4.168], [7.615, 9.74, 0.361], [7.209, 9.78, 7.744], [3.867, 0.856, 4.797], [9.797, 2.992, 9.279], [4.206, 11.201, 2.372], [6.214, 7.741, 3.446], [8.586, 6.875, 5.131], [3.974, 3.274, 5.872], [5.559, 10.681, 10.331], [7.159, 10.701, 3.07], [5.087, 9.876, 5.116], [0.954, 3.855, 6.351], [3.454, 8.058, 10.152], [3.116, 5.519, 7.467], [0.879, 4.576, 8.921], [3.019, 2.819, 8.322], [11.36, 7.491, 6.313], [7.671, 0.318, 9.227], [1.127, 2.884, 3.571], [6.812, 7.948, 9.767], [9.536, 11.176, 2.011], [9.572, 1.783, 3.96], [5.512, 0.685, 7.386]]}}, "structure_relaxed_by_dft": {"cubic_cell_side_angstrom": 11.606, "positions_angstrom": {"Al": [[2.861, 1.809, 9.753], [2.505, 6.635, 3.409], [0.688, 8.31, 1.686], [10.117, 9.773, 2.964], [8.753, 3.308, 10.716], [1.073, 4.25, 4.643], [7.964, 7.293, 3.531], [2.053, 4.159, 7.648], [7.9, 11.048, 1.48], [5.008, 8.175, 4.705], [1.315, 4.13, 10.618], [7.093, 11.524, 7.562], [1.486, 11.217, 7.791], [10.906, 8.58, 10.414]], "Ba": [[2.138, 10.242, 4.55], [7.38, 6.94, 7.56], [7.795, 3.027, 7.511], [10.631, 5.48, 1.865], [5.32, 9.28, 1.26], [10.028, 9.56, 7.043], [5.245, 4.539, 10.191], [4.518, 9.368, 8.021], [3.729, 3.022, 3.214], [7.637, 3.044, 2.453], [8.288, 7.214, 0.162], [10.478, 0.463, 10.078], [1.549, 7.445, 8.277], [11.175, 1.81, 6.121], [11.267, 1.607, 1.992], [2.616, 10.424, 11.194]], "Hf": [[5.587, 5.761, 2.307], [6.197, 1.011, 10.632], [3.769, 1.537, 6.673], [8.439, 0.298, 4.418], [5.336, 11.452, 3.912], [10.47, 5.07, 9.373], [10.282, 6.028, 5.768], [7.424, 9.77, 9.887], [4.581, 5.228, 6.094], [3.324, 6.869, 0.132]], "O": [[10.71, 7.084, 9.438], [2.332, 8.376, 1.04], [8.322, 0.477, 6.431], [0.889, 6.951, 2.779], [7.012, 0.806, 0.805], [2.465, 5.3, 4.535], [11.411, 4.72, 11.225], [5.165, 7.253, 6.188], [9.612, 5.114, 7.413], [1.568, 2.387, 10.798], [9.174, 8.292, 2.748], [11.039, 4.897, 4.353], [7.134, 2.79, 10.194], [6.016, 4.795, 7.417], [9.87, 10.435, 4.6], [1.914, 0.761, 6.489], [2.703, 5.15, 10.968], [8.704, 5.073, 10.439], [0.244, 9.755, 2.585], [11.363, 11.544, 7.857], [3.517, 6.024, 2.102], [6.674, 1.371, 4.225], [9.441, 9.494, 9.916], [2.07, 9.703, 7.152], [4.412, 1.863, 10.57], [5.592, 4.053, 1.398], [9.401, 2.745, 0.624], [0.582, 9.671, 10.005], [2.582, 0.218, 9.055], [3.388, 8.007, 4.052], [5.335, 6.769, 0.453], [7.75, 5.879, 2.424], [11.049, 7.965, 0.47], [5.314, 5.053, 4.168], [7.637, 9.764, 0.346], [7.204, 9.784, 7.745], [3.883, 0.85, 4.805], [9.82, 2.976, 9.31], [4.183, 11.183, 2.366], [6.215, 7.747, 3.442], [8.598, 6.862, 5.128], [3.979, 3.287, 5.878], [5.56, 10.679, 10.349], [7.172, 10.715, 3.074], [5.098, 9.884, 5.115], [0.952, 3.856, 6.345], [3.468, 8.087, 10.174], [3.111, 5.527, 7.46], [0.878, 4.576, 8.919], [3.007, 2.813, 8.316], [11.352, 7.473, 6.348], [7.671, 0.305, 9.24], [1.153, 2.868, 3.571], [6.821, 7.94, 9.782], [9.554, 11.192, 1.984], [9.564, 1.798, 3.974], [5.51, 0.697, 7.408]]}}, "run_times": ["melt and quench on the learned potential PET-MAD-S 1.6 (with VASP's single points, to correct its pressure), 6 runs (97 atoms): 7,459 to 11,341 s each on 4 vCPUs (AMD EPYC).", "r²SCAN+rVV10 relaxation in VASP, 6 runs (97 atoms): 380 to 1,898 s each on 16 vCPUs (AMD EPYC, Intel Xeon).", "r²SCAN response to a field in VASP, 4 runs (97 atoms): 1,525 to 2,359 s each on 16 vCPUs (AMD EPYC).", "r²SCAN+rVV10 force constants in VASP, 4 runs (97 atoms): 795 to 1,062 s each on 16 vCPUs (AMD EPYC).", "r²SCAN+rVV10 elastic constants in VASP, 6 runs (97 atoms): 989 to 1,733 s each on 16 vCPUs (AMD EPYC, Intel Xeon).", "HSE06 levels in VASP, 4 runs (97 atoms): 199 to 274 s each on 16 vCPUs (AMD EPYC, Intel Xeon).", "r²SCAN optical spectrum in VASP, 4 runs (97 atoms): 908 to 1,388 s each on 16 vCPUs (AMD EPYC)."]}